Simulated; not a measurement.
{"formula": "KAc2PaSe6", "space_group": "R3", "property": "electric field gradients and quadrupole couplings", "method": {"name": "r²SCAN+rVV10", "program": "dft", "known_error": "In our tests on 74 crystals, 83 quadrupole couplings of various elements lay typically 10% from the measured ones, and within 25% four times in five, though small ones can be far off."}, "notes": ["The gradients are for atoms at rest. Vzz is the tensor's principal value of largest size. A coupling is the size of eQVzz/h, for the isotope's tabulated quadrupole moment Q (Stone, IAEA, INDC(NDS)-0833, 2021). A site's number counts its element's sites in the structure's order. The gradients are calculated with harder PAW data than usual, which can change the gradients at elements other than Pa by about a tenth.", "Spin–orbit coupling is left out, which can move the gradients at and beside Pa. In our tests it moved some heavy elements' by next to nothing, and Bi's in Bi₂Se₃ by over half.", "The remaining notes are on the crystal's structure and ground state.", "Few compounds of Pa have been made, so a missing competing phase is likelier than usual.", "The gap in r²SCAN+rVV10 is typically 20 to 30% too narrow, by our tests.", "With spin–orbit coupling a gap in r²SCAN+rVV10 is usually too narrow, so it needn't be nearer the real one than the gap without."], "caution": "Some of these results are doubtful; see the notes after them.", "structure": {"cell": {"a": 7.724, "c": 19.925}, "sites": [["K", "3a", 0, 0, 0], ["Ac", "3a", 0, 0, 0.21], ["Ac", "3a", 0, 0, 0.7264], ["Pa", "3a", 0, 0, 0.5209], ["Se", "9b", 0.0477, 0.343, 0.1136], ["Se", "9b", 0.0674, 0.6851, 0.277]], "relaxed_in": "r²SCAN+rVV10", "starting_structure": "a calculated one from the Alexandria database"}, "values": {"sites": {"K": {"Vzz_1e21_V_per_m2": 1.08, "asymmetry": 0.0, "isotope": "39K", "quadrupole_coupling_size_MHz": 1.58, "highest_NQR_line_MHz": 0.791}, "Ac1": {"Vzz_1e21_V_per_m2": 7.4, "asymmetry": 0.0}, "Ac2": {"Vzz_1e21_V_per_m2": 7.68, "asymmetry": 0.0}, "Pa": {"Vzz_1e21_V_per_m2": -4.12, "asymmetry": 0.0, "Vzz_axis": "along c"}, "Se1": {"Vzz_1e21_V_per_m2": 1.63, "asymmetry": 0.71}, "Se2": {"Vzz_1e21_V_per_m2": 2.95, "asymmetry": 0.97}}}, "ground_state": {"method": "r²SCAN+rVV10", "program": "dft", "energy_above_hull_meV_per_atom": 96, "magnetic_order": "none"}, "notes_on_the_results": {"notes": ["Where the asymmetry is near 1, Vzz's sign and axis say little."]}, "run_times": {"this_property": ["r²SCAN+rVV10 single point with electric field gradients (10 atoms, 5×5×5 k-mesh, 800 eV cutoff): 35 s on 16 vCPUs (AMD EPYC)."]}}